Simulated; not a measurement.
{"formula": "Hf2Cu", "space_group": "I4/mmm", "property": "surface energy and work function", "of": {"face": "(0 0 1)", "terminations": ["Cu, with Hf at 1.74 Å beneath it as cut", "Hf, with Hf at 2.09 Å beneath it as cut"]}, "method": {"name": "r²SCAN on a slab", "program": "dft", "known_error": "In our r²SCAN tests, work functions were 0.2 eV too low on average and up to 0.7 (37 faces of 16 crystals), and five elements' mean surface energies within 21% of measurement; compounds' are untested."}, "notes": ["The surface stress is rough: in our test on one face of a metal, it went from 0.8 to 1.9 N/m with the mesh and the thickness.", "The cut breaks 40.1 Hf–Cu (2.83 Å) and 10.0 Hf–Hf (3.48 Å) bonds per nm², for the two new faces together.", "The slab's two sides differ, so its energy and stress are their means, and any pair of numbers is in the order of the terminations.", "The slab is bare and stoichiometric. A learned potential (PET-OMat) chose its cut and starting positions, from which r²SCAN relaxed it, with its middle held. A reconstruction may have been missed, and no other thickness was tried.", "The values leave out spin–orbit coupling."], "values": {"mean_surface_energy_J_per_m2": 1.89, "work_function_eV": [4.3, 3.93], "mean_tensile_surface_stress_averaged_over_directions_N_per_m": 1.1, "outer_atoms_move_out_from_slab_middle_A": [{"Cu": -0.14}, {"Hf": -0.1}]}, "structure": {"cell": {"a": 3.159, "c": 11.143}, "sites": [["Hf", "4e", 0, 0, 0.344], ["Cu", "2a", 0, 0, 0]], "relaxed_in": "r²SCAN", "starting_structure": "a measured one from the Crystallography Open Database", "slab": {"atoms": 9, "thickness_A": 16.7, "surface_cell": {"a": 3.16, "b": 3.16, "gamma": 90.0}}}, "ground_state": {"method": "r²SCAN", "program": "dft", "energy_above_hull_meV_per_atom": 0, "magnetic_order": "none"}, "notes_on_the_results": {"notes": ["Another cut of this face gives 1.89 J/m²."]}, "run_times": {"this_property": ["The learned potential PET-OMat, first guess at the structure, which DFT may not use (3 atoms): 8 s on 4 vCPUs (AMD EPYC).", "The learned potential PET-OMat, screening and relaxations of candidate slabs, 3 runs (at most 112 atoms): from 28 s (1 face) to 2.1 min (13 faces) on 16 vCPUs (AMD EPYC), summing to 3.1 min.", "r²SCAN relaxation in a fixed cell, 5 runs (cell with vacuum): from 18 s (9 atoms, 144 k-points, 4 steps) to 1.9 min (30 atoms, 48 k-points, 6 steps) on 16 vCPUs (AMD EPYC), summing to 4.5 min.", "r²SCAN single point, 5 runs: from 35 s to 63 s (both of those: 3 atoms, 3,888 k-points) on 4 vCPUs (AMD EPYC), summing to 4.4 min.", "r²SCAN single point, 5 runs: from 35 s (18 atoms, 162 k-points, cell with vacuum) to 97 s (15 atoms, 162 k-points, cell with vacuum) on 16 vCPUs (AMD EPYC), summing to 4.6 min.", "Together these used 3.6 vCPU-hours.", "These runs were for 5 cuts of its faces together."]}}